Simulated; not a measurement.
{"formula": "La4FeAu", "space_group": "C2/c", "property": "electric field gradients and quadrupole couplings", "method": {"name": "r²SCAN", "program": "dft", "known_error": "These runs use the DFT code's usual PAW data, as the ground state did."}, "notes": ["The gradients are for atoms at rest. Vzz is the tensor's principal value of largest size. A coupling is the size of eQVzz/h, for the isotope's tabulated quadrupole moment Q (Stone, IAEA, INDC(NDS)-0833, 2021). A site's number counts its element's sites in the structure's order.", "Spin–orbit coupling is left out, which can move the gradients at and beside Au. In our tests it moved some heavy elements' by next to nothing, and Bi's in Bi₂Se₃ by over half.", "The gradients are those of the magnetic state, whose order, uneven filling of the orbitals or slight distortion can give a site a gradient or an asymmetry that the structure's symmetry forbids. Where it makes a site's atoms differ, the largest is given. An NQR line leaves out the hyperfine field of that order, which would split it.", "The remaining notes are on the crystal's structure and ground state.", "r²SCAN can give a metal moments that are too large, or that the real one lacks, and can choose the wrong order."], "caution": "Some of these results are doubtful; see the notes after them.", "values": {"sites": {"La1": {"Vzz_1e21_V_per_m2": -9.4, "asymmetry": 0.43, "isotope": "139La", "quadrupole_coupling_size_MHz": 46.8, "highest_NQR_line_MHz": 9.84}, "La2": {"Vzz_1e21_V_per_m2": -8.03, "asymmetry": 0.78, "isotope": "139La", "quadrupole_coupling_size_MHz": 40.0, "highest_NQR_line_MHz": 8.02}, "Fe": {"Vzz_1e21_V_per_m2": 1.84, "asymmetry": 0.43}, "Au": {"Vzz_1e21_V_per_m2": -12.2, "asymmetry": 0.92, "Vzz_axis": "at 85° to its shortest bond (to La)", "isotope": "197Au", "quadrupole_coupling_size_MHz": 162, "highest_NQR_line_MHz": 91.6}}}, "structure": {"cell": {"a": 8.688, "b": 12.964, "c": 6.583, "beta": 104.92}, "sites": [["La", "8f", 0.1016, 0.1711, 0.0359], ["La", "8f", 0.202, 0.4227, 0.4218], ["Fe", "4e", 0, 0.9988, 0.25], ["Au", "4e", 0, 0.6276, 0.25]], "relaxed_in": "r²SCAN", "starting_structure": "a calculated one from the Alexandria database"}, "ground_state": {"method": "r²SCAN", "program": "dft", "energy_above_hull_meV_per_atom": null, "magnetic_order": "ferromagnetic"}, "notes_on_the_results": {"notes": ["By Löwdin's projections in the DFT code, Au's d orbitals hold 9.57 electrons, and dxy + dx²−y² − (dxz + dyz)/2 − dz² is −0.01, with z along the axis of Vzz. These counts move charge from anions to cations, so they compare only between sites with like neighbours, and to about 0.03 electron. A positive imbalance makes Vzz more positive, but uneven p orbitals, which aren't counted, often outweigh it.", "The gradient at Au is less sure than the known error says. Those of linear gold(I) were 11 to 38% too small, and those of square-planar gold(III) up to 1.9 mm/s off, most of all where the measured one is near zero.", "At La1, La2 and Fe, a coarser mesh of k-points may change the gradient by up to a quarter, or by 0.04 × 10²¹ V/m² where it is small.", "Where the asymmetry is near 1, Vzz's sign and axis say little.", "The remaining notes are on the crystal's structure and ground state.", "We don't give the energy above the hull, which is in doubt."]}, "run_times": {"this_property": ["r²SCAN single point with electric field gradients (12 atoms, 576 k-points, spin-polarised): 12 min on 16 vCPUs (Intel Xeon).", "r²SCAN single point with electric field gradients on a coarser k-mesh as a check (12 atoms, 270 k-points, spin-polarised): 4.2 min on 16 vCPUs (Intel Xeon).", "r²SCAN single point (12 atoms, 320 k-points, spin-polarised): 2.0 min on 16 vCPUs (AMD EPYC).", "Together these used 4.8 vCPU-hours."]}}